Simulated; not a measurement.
{"step": "CCCCC* → CCC* + C2*", "face": "Rh(111)", "about": "Part of a survey of atoms and small clusters of C, B, Si and P, some with N or O, which a precursor or co-reactant might leave in the thermal atomic layer deposition of Rh on itself. The slab was cut from the crystal at rev-vdW-DF2's lattice (a = 3.811 Å), and is 6.6 Å thick, with its lowest 50% of atoms held. In rev-vdW-DF2's tests of this slab with Cl, CO and an adatom, a finer k-mesh than the energies' moved an energy of adsorption by up to 0.01 eV (0.6%), a wider cell (where the site was the same) by 0.04 eV (2.1%), and more held layers by 0.06 eV (3.0%), where the percentages are of those energies' mean size. The clean slab has no moment in rev-vdW-DF2, but r²SCAN+rVV10 has a magnetic state that is 3 meV an atom lower, which isn't used.", "method": "Plane-wave PAW DFT in our DFT code. rev-vdW-DF2 made the structures and vibrations, from starts that learned potentials proposed, and r²SCAN+rVV10, optB88-vdW and RPBE are single points on those structures. optB88-vdW is close kin to rev-vdW-DF2, so their agreement shows little, and RPBE has no dispersion, so it binds large fragments too weakly. A star marks what is adsorbed. Each fragment is alone in its cell on a clean face, where a film that grows is crowded and rough. Energies are electronic, with no zero-point energy unless they say so. The slab is Rh64, with its lowest 32 atoms held, in a cell of 1.01 nm² by 22.5 Å, with a dipole correction. Its k-mesh is 2×2 shifted for structures and 3×3 shifted for energies, which are extrapolated from a Gaussian smearing of 0.2 eV. Each energy had a search for lower electronic states. rev-vdW-DF2's also tested for a magnet, and the other methods have spin only where it found one. Wavenumbers are with the slab held still, so by the reduced mass the stretch of a bond to one of its atoms is too low, by up to about half where that atom is much the lighter. Reactants and products are each at their lowest found, and apart, from runs that aren't among those timed here. Atoms count as bonded within 1.22 times the sum of their covalent radii plus 0.1 Å, and hollows of different stacking aren't told apart.", "search": "The learned potential PET-MAD began 18 scans and 40 guesses with the bonds half made, and refined the lowest, which it also tried at 24 other places. Another learned potential climbed from 32 copies of the lowest tops. DFT tried 4 of the lowest paths, and a lower one may exist. Moves between sites and conformers are taken to be faster than the step. One calculator jumped between all these structures, which is the likely cause of any warning on its trajectory's energy.", "known_errors": ["Against 15 barriers of small molecules on Ru, Rh, Ir and NiAl, derived from measurements (three are those of functionals that match molecular beams, one of them RPBE), the mean absolute error was 0.41 eV (46% of the mean size) in rev-vdW-DF2, 0.50 (55%) in r²SCAN+rVV10, 0.35 (39%) in optB88-vdW and 0.16 (18%) in RPBE. On average rev-vdW-DF2 put the 7 from the gas 0.56 eV (77%) too low, the 5 splittings on the surface 0.29 eV (31%) too low and the 3 recombinations 0.28 eV (22%) too high. In rev-vdW-DF2, 29 differences between them of over 0.2 eV (0.87 on average) were 58% off, and 86% had the right sign. So rev-vdW-DF2 missed our pass mark (0.2 eV and 25%, with differences under 50% off and 85% right in sign). RPBE met it. Trends between faces are barely tested. No measured case had a halogen, a precursor or a large ligand, or was on Mo or a silicide.", "No measured case had B, Si, P, a bare cluster or a C–C scission, and the error in an energy of formation grows with each atom.", "A random 162 steps were searched again on PET-MAD alone, about three times as hard and from another seed. In rev-vdW-DF2 its top was over 0.1 eV lower (about 14% of a typical barrier) in 24, and that much higher in 11. Only 10 of the lower ones were converged saddles that lead to the products, and those were at most 0.5 eV lower.", "As a test of the program alone, VASP made r²SCAN+rVV10 single points on the same structures for 1099 steps of smaller fragments without spin. Its barriers differed from our DFT code's by a mean 0.004 eV (0.6% of their mean size), and by at most 0.03."], "outcome": "The top is a saddle that was converged on DFT's forces, with a negative curvature along its mode. DFT relaxations from its two sides gave the structures before and after it. Those could stop at 0.05 eV/Å, so either may be a shelf and no true minimum.", "top_above_the_reactants_eV": {"rev-vdW-DF2": 1.51, "r²SCAN+rVV10": 1.53, "optB88-vdW": 1.57, "RPBE": 1.5, "range": "0.07 eV, 5% of their mean size (0.06 eV without RPBE)"}, "reaction_energy_eV": {"rev-vdW-DF2": 0.18, "r²SCAN+rVV10": 0.06, "optB88-vdW": 0.23, "RPBE": 0.16, "range": "0.17 eV, 108% of their mean size (0.17 eV without RPBE)", "signs": "agree"}, "rates": {"about": "By transition-state theory, at kT/h over the highest in free energy of the top and the two sides, with no tunnelling, diffusion or count of equivalent paths. Where two fragments meet, a constant is per site, and is to be multiplied by both coverages. The adsorbate's atoms vibrate harmonically on a rigid slab, with imaginary modes and those under 50 cm⁻¹ raised to that, which understates the entropy of what is loosely bound.", "°C": [200, 300, 400], "forward": {"rev-vdW-DF2_zero_point_change_to_the_top_eV": -0.04, "rev-vdW-DF2_prefactor_over_the_top_at_300_°C_per_s": "2.5e+12", "log10_rate_constant_per_s": {"rev-vdW-DF2": [-3.3, -0.5, 1.4], "r²SCAN+rVV10": [-3.5, -0.7, 1.3], "optB88-vdW": [-3.9, -1.0, 1.0], "RPBE": [-3.2, -0.4, 1.5], "range": [0.7, 0.6, 0.5], "range_without_RPBE": [0.6, 0.5, 0.4]}}, "backward": {"rev-vdW-DF2_zero_point_change_to_the_top_eV": -0.03, "rev-vdW-DF2_prefactor_over_the_top_at_300_°C_per_s": "9.7e+12", "log10_rate_constant_per_s": {"rev-vdW-DF2": [-1.0, 1.5, 3.2], "r²SCAN+rVV10": [-2.5, 0.3, 2.2], "optB88-vdW": [-1.0, 1.5, 3.2], "RPBE": [-1.1, 1.4, 3.1], "range": [1.5, 1.2, 1.0], "range_without_RPBE": [1.5, 1.2, 1.0]}}}, "in_rev-vdW-DF2": {"apart": {"CCCCC*": "C to 3 Rh (×2); C to 1 Rh (×3)", "C2*": "C to 3 Rh (×2)", "CCC*": "C to 3 Rh (×2); C to 1 Rh"}, "along_the_path": {"before": {"eV_against_the_top_on_the_structures_mesh": -1.13, "parting_C3–C4_Å": 1.41, "bonded": "C to 3 Rh (×2); C to 2 Rh (×3)"}, "top": {"eV_against_the_top_on_the_structures_mesh": 0.0, "parting_C3–C4_Å": 2.01, "bonded": "C to 3 Rh (×4); C to 1 Rh"}, "after": {"eV_against_the_top_on_the_structures_mesh": -0.17, "parting_C3–C4_Å": 2.48, "bonded": "C to 3 Rh (×4); C to 1 Rh"}}, "at_the_top": {"bonds_to_the_slab_Å": {"C1–Rh(s)": [1.98, 2.02, 2.19], "C2–Rh(s)": [2.14], "C3–Rh(s)": [2.0, 2.06, 2.06], "C4–Rh(s)": [2.07, 2.1, 2.25], "C5–Rh(s)": [1.96, 2.09, 2.12]}, "own_bonds_Å": {"C1–C2": 1.36, "C2–C3": 1.37, "C4–C5": 1.37}, "bader_charge_e": -1.24, "bader_charges_e": {"C1": -0.24, "C2": -0.2, "C3": -0.21, "C4": -0.27, "C5": -0.33}, "work_function_eV": {"clean": 5.43, "with_it": 5.48}, "d_band_centre_of_the_bonded_atoms_when_clean_eV": -1.77, "largest_move_of_a_slab_atom_Å": 0.47, "wavenumbers_cm-1": "287i 188 279 319 334 346 360 410 437 440 448 463 1084 1258 1423", "structure_Å": "C1 0.00 0.00 1.36; C2 1.27 0.07 1.83; C3 2.56 -0.05 1.38; C4 4.31 0.93 1.53; C5 4.21 2.29 1.35; Rh(s) -1.30 -0.87 0.14; Rh(s) 1.39 -0.97 -0.04; Rh(s) 0.03 1.57 0.08; Rh(s) 4.14 -0.87 0.47; Rh(s) 2.71 1.53 0.06; Rh(s) 5.59 1.48 0.01; Rh(s) 4.12 3.84 0.16"}}, "run_times": ["a search for a fragment's poses with the learned potential PET-MAD (69 atoms): 629 s on 16 vCPUs (Intel Xeon).", "a search for a step's saddles with the learned potential PET-MAD (69 atoms): 412 s on 16 vCPUs (Intel Xeon).", "rev-vdW-DF2 search for a saddle and its ends in our DFT code, with the learned potential PET-MAD choosing the steps, 2 runs (69 atoms): 602 to 673 s each on 16 vCPUs (AMD EPYC, Intel Xeon).", "rev-vdW-DF2 relaxation of a slab in our DFT code (64 atoms): 27 s on 16 vCPUs (AMD EPYC).", "rev-vdW-DF2 single point on a slab in our DFT code, with a search for lower electronic states, 3 runs (64 to 69 atoms): 21 to 254 s each on 16 vCPUs (AMD EPYC).", "r²SCAN+rVV10 single point on a slab in our DFT code, with a search for lower electronic states, 2 runs (64 to 69 atoms): 103 to 177 s each on 16 vCPUs (AMD EPYC).", "optB88-vdW single point on a slab in our DFT code, with a search for lower electronic states, 2 runs (64 to 69 atoms): 43 to 73 s each on 16 vCPUs (AMD EPYC, Intel Xeon).", "RPBE single point on a slab in our DFT code, with a search for lower electronic states, 2 runs (64 to 69 atoms): 26 to 55 s each on 16 vCPUs (AMD EPYC, Intel Xeon).", "searches for saddles and their ends with a learned potential, and not DFT (69 atoms): 24 s on one shared H100.", "rev-vdW-DF2 force constants of an adsorbate by finite differences in our DFT code (69 atoms): 333 s on 16 vCPUs (AMD EPYC)."]}